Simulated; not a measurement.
{"material": "amorphous SiO₂/largely crystalline HfO₂ with an oxide layer of 50% Ga and 50% Gd", "family": "dipole layers between amorphous silica and largely crystalline hafnia", "design": {"dopant": "Ga", "codopant": "Gd", "share": 50}, "added_cations_1e14_per_cm2": {"Ga": 3.63, "Gd": 3.63}, "method": "Learned potentials made this structure. NEP89 quenched the two films, and PET-MAD relaxed them, and then, with every mass set to 25 u, melted the middle of the stack at 5000 K, held it at 3200 K for 4.5 ps, cooled it to 1400 K in 9 ps and then to 100 K, and relaxed it. r²SCAN in VASP at 420 eV (PAW, Γ point, dipole correction) then relaxed it for up to 12 steps, towards 0.12 eV/Å. Atoms tagged 0 stayed where the potentials put them, and those tagged 2 moved as one body. A threshold shift is the vacuum step of a blank, which is the same stack with a layer of HfO₂, less this stack's. The learned potential is poor for open 4f shells, so it melted Y in place of Gd, and only the DFT relaxation tells the two apart. There Gd is trivalent, with its 4f electrons held in the core, so their levels are left out of the gap. Our DFT code has no PAW file of Eu, Gd or Yb with 4f in the core, so VASP calculated these cells. The undoped ones are our DFT code's.", "check_against_measurements": "This method missed its check: for six elements, differences between mean shifts were 0.32 V off, where 0.25 was allowed and predicting no change gives 0.44. That supports a large change's direction, and not its size. The other quantities are unchecked. No measured shift was compared for Ga. Measured with Gd alone, in other stacks: about −0.35 V from a cap of unknown dose, though +0.11 V without the gate's silicon overlayer (Caraveo-Frescas et al., Applied Physics Letters, 2012).", "limits": "There is no silicon channel, gate metal or fixed charge, and the layer was put at the interface by hand. The potentials have no explicit long-range electrostatics. PET-MAD's energies favour large dipoles more than r²SCAN's do, so it probably exaggerates differences between layers. The slab's free faces can set its gap. The melt's height is fixed by an assumed volume for each oxide, which the added thickness mostly repeats.", "note": "This is one small glass. Its step scatters from glass to glass by 0.6 to 1.2 V, depending on the layer, so only the mean of many is a prediction. A state's shares are of its weight inside VASP's PAW spheres, and another division would give other shares.", "zero_of_the_shifts": "The blank only adds HfO₂ to HfO₂, which should shift nothing, yet its vacuum step lies 0.26 ± 0.05 V from that of the stack with no layer, for an unknown cause. So the zero of these shifts is unsure by about that much, and those from the blank were mostly more negative than the measured ones. This layer's mean shift is negative from the blank and positive from the stack with no layer, so the calculation doesn't show which way it moves a threshold.", "threshold_shift_of_all_cells_V": {"mean": -0.247, "standard_error": 0.072, "cells": 127, "mean_from_the_stack_with_no_layer": 0.017}, "r2SCAN": {"vacuum_step_hafnia_less_silica_eV": -1.163, "slab_gap_eV": 4.066, "highest_filled_state_shares": {"Si": 0.0, "O": 0.92, "Hf": 0.08, "Ga": 0.0, "Gd": 0.0}, "lowest_empty_state_shares": {"Si": 0.02, "O": 0.4, "Hf": 0.14, "Ga": 0.28, "Gd": 0.15}, "threshold_shift_V": -0.438, "largest_force_left_eV_per_angstrom": 0.175, "dopants": {"Ga": {"effective_coordination_number": 3.86, "oxygen_bond_angstrom": 1.856, "share_of_its_oxygens_on_Si": 0.4, "share_of_its_oxygens_on_Hf": 0.53}, "Gd": {"effective_coordination_number": 5.4, "oxygen_bond_angstrom": 2.315, "share_of_its_oxygens_on_Si": 0.69, "share_of_its_oxygens_on_Hf": 0.25}}, "Si_O_Si_bridges": 38, "oxygens_on_one_Si": 20, "O_O_bonds": 0}, "structure_from_the_learned_potentials": {"cell_angstrom": [10.5, 10.5, 29.0], "elements": "Si Si Si Si O Si O O O O O O O O Si O Si O O O O Si Si O Si O Si Si O Si O Si O O Si O O Si Si O Si O O O Si O Si O O O O O O O O Si O O O Si O O O O O O Si O O O Si O O O O Hf Hf Hf O O Hf O Hf O Hf O O Hf O O Hf Hf O O Hf Hf O O Hf Hf O O O O Hf O O Hf O Hf O O Hf O O O O O O O Hf O O O O Hf Hf O O O O O Hf Hf O O O O O O O O Hf Hf Ga O O O Ga O Ga O Gd O Gd Ga O O O Gd O Gd O O", "tags": "10110101010010101001100110010000001010010001110011011111001011010101111012222222211112211112212111111122111221212121221211121121221112221212222211111111111111111111", "positions_angstrom": [[6.864, 4.244, 16.64], [0.029, 0.477, 6.304], [5.957, 2.131, 11.808], [1.95, 0.517, 9.971], [0.359, 4.674, 5.665], [8.136, 4.177, 11.566], [9.82, 3.483, 7.687], [7.597, 5.712, 11.71], [0.684, 6.24, 7.874], [9.634, 4.172, 12.244], [0.181, 1.954, 5.652], [3.672, 9.9, 7.956], [10.021, 7.624, 10.026], [10.15, 7.222, 5.676], [4.666, 3.911, 9.604], [7.643, 7.976, 5.754], [10.279, 6.26, 9.237], [6.54, 6.491, 7.552], [8.519, 3.264, 5.384], [5.819, 10.189, 9.47], [3.495, 6.769, 12.216], [5.299, 6.483, 8.564], [2.772, 0.63, 7.355], [1.83, 4.652, 12.539], [6.979, 9.995, 10.582], [7.267, 3.893, 7.606], [9.726, 9.904, 8.825], [3.289, 5.159, 12.014], [4.418, 3.445, 8.055], [9.18, 8.419, 6.18], [9.658, 9.838, 5.504], [4.358, 3.107, 6.485], [4.987, 6.878, 5.473], [2.139, 1.494, 8.583], [0.4, 5.154, 11.91], [1.559, 10.446, 6.512], [5.418, 3.768, 15.949], [0.732, 6.16, 6.244], [6.57, 6.749, 5.963], [4.883, 7.858, 9.367], [3.713, 6.039, 6.136], [9.44, 8.628, 7.799], [3.912, 6.239, 7.74], [5.352, 2.676, 10.396], [4.399, 9.42, 9.304], [4.467, 4.622, 13.054], [8.556, 4.02, 8.561], [9.779, 0.637, 7.748], [6.775, 0.747, 11.601], [7.508, 5.51, 15.942], [2.232, 6.563, 5.743], [1.918, 1.398, 11.302], [5.595, 5.274, 9.598], [3.057, 7.376, 15.555], [8.263, 3.458, 10.068], [4.476, 7.73, 16.286], [7.074, 5.351, 5.313], [8.817, 5.601, 8.884], [0.219, 6.633, 12.549], [9.993, 3.36, 6.075], [0.535, 5.242, 10.291], [3.234, 9.962, 10.326], [3.708, 4.437, 5.788], [0.621, 10.099, 9.675], [3.584, 1.677, 6.396], [3.445, 4.459, 10.54], [7.146, 3.866, 5.982], [4.699, 1.881, 12.874], [7.745, 7.632, 13.718], [8.496, 10.025, 9.931], [9.947, 9.912, 14.884], [5.812, 2.971, 5.751], [7.049, 3.217, 12.361], [0.724, 6.618, 23.634], [7.727, 6.618, 23.627], [4.226, 10.499, 22.156], [5.976, 2.663, 23.257], [7.726, 0.001, 22.158], [5.976, 4.134, 21.864], [9.478, 6.662, 21.671], [9.475, 2.663, 23.264], [2.11, 0.509, 17.781], [5.989, 9.774, 19.343], [0.628, 10.486, 19.937], [0.591, 9.551, 18.092], [5.977, 6.662, 21.671], [9.477, 4.134, 21.873], [4.05, 3.224, 14.497], [0.576, 6.592, 15.328], [4.191, 5.302, 19.829], [4.141, 4.409, 17.661], [7.727, 5.249, 22.154], [7.722, 3.811, 23.684], [9.646, 8.133, 18.229], [0.726, 5.251, 22.16], [9.461, 1.411, 19.628], [6.371, 0.501, 17.737], [7.749, 5.712, 20.043], [0.375, 3.978, 18.428], [1.753, 1.386, 15.963], [3.857, 1.516, 15.903], [2.24, 5.41, 17.962], [2.473, 1.414, 21.674], [2.475, 9.387, 21.873], [8.05, 1.003, 16.455], [7.725, 0.157, 20.051], [4.705, 6.562, 17.413], [0.724, 0.001, 22.16], [5.978, 1.411, 21.674], [5.937, 6.448, 19.39], [2.472, 6.665, 21.676], [6.193, 4.611, 18.121], [4.226, 5.25, 22.155], [5.528, 7.781, 15.017], [4.228, 6.616, 23.63], [3.056, 4.456, 15.759], [9.475, 9.385, 21.868], [4.227, 3.808, 23.682], [4.22, 0.166, 20.001], [5.977, 9.383, 21.867], [2.62, 1.39, 19.522], [9.464, 0.507, 17.799], [9.674, 5.539, 17.851], [0.725, 1.368, 23.635], [0.905, 2.518, 19.712], [9.44, 6.631, 19.518], [2.476, 2.663, 23.26], [6.52, 0.117, 15.17], [7.724, 9.06, 23.684], [0.723, 9.061, 23.685], [0.898, 2.904, 16.804], [9.113, 3.145, 18.905], [2.784, 6.838, 19.58], [2.475, 7.913, 23.261], [4.227, 9.058, 23.684], [0.726, 3.811, 23.687], [2.808, 9.813, 13.516], [7.726, 1.368, 23.633], [4.467, 7.915, 19.781], [4.225, 1.366, 23.629], [2.476, 4.136, 21.871], [9.475, 1.414, 21.677], [5.976, 7.912, 23.257], [9.475, 7.912, 23.257], [2.003, 5.94, 16.172], [6.867, 8.613, 11.429], [8.715, 9.127, 15.721], [6.919, 8.082, 18.853], [2.858, 0.93, 12.782], [3.574, 2.815, 18.6], [5.068, 0.279, 16.395], [1.872, 8.147, 18.48], [9.099, 7.966, 11.918], [4.543, 9.163, 17.046], [5.967, 6.802, 12.647], [7.015, 8.888, 14.789], [9.431, 0.942, 14.93], [2.292, 2.179, 14.116], [7.748, 2.892, 16.528], [9.137, 6.853, 16.172], [0.762, 9.944, 15.902], [1.872, 7.917, 13.619], [10.314, 9.171, 13.512], [0.672, 5.606, 20.011]]}, "structure_after_r2SCAN": {"cell_angstrom": [10.5, 10.5, 29.0], "elements": "Si Si Si Si O Si O O O O O O O O Si O Si O O O O Si Si O Si O Si Si O Si O Si O O Si O O Si Si O Si O O O Si O Si O O O O O O O O Si O O O Si O O O O O O Si O O O Si O O O O Hf Hf Hf O O Hf O Hf O Hf O O Hf O O Hf Hf O O Hf Hf O O Hf Hf O O O O Hf O O Hf O Hf O O Hf O O O O O O O Hf O O O O Hf Hf O O O O O Hf Hf O O O O O O O O Hf Hf Ga O O O Ga O Ga O Gd O Gd Ga O O O Gd O Gd O O", "tags": "10110101010010101001100110010000001010010001110011011111001011010101111012222222211112211112212111111122111221212121221211121121221112221212222211111111111111111111", "positions_angstrom": [[7.058, 4.043, 16.353], [0.029, 0.477, 6.304], [6.051, 2.108, 11.727], [1.928, 0.526, 9.95], [0.359, 4.674, 5.665], [8.232, 4.107, 11.555], [9.82, 3.483, 7.687], [7.739, 5.657, 11.635], [0.684, 6.24, 7.874], [9.712, 4.048, 12.255], [0.181, 1.954, 5.652], [3.672, 9.9, 7.956], [10.166, 7.59, 9.97], [10.15, 7.222, 5.676], [4.71, 3.894, 9.579], [7.643, 7.976, 5.754], [10.314, 6.195, 9.231], [6.54, 6.491, 7.552], [8.519, 3.264, 5.384], [5.802, 10.172, 9.515], [3.546, 6.711, 12.148], [5.299, 6.483, 8.564], [2.772, 0.63, 7.355], [1.897, 4.597, 12.498], [6.987, 9.946, 10.599], [7.267, 3.893, 7.606], [9.726, 9.904, 8.825], [3.342, 5.102, 11.952], [4.418, 3.445, 8.055], [9.18, 8.419, 6.18], [9.658, 9.838, 5.504], [4.358, 3.107, 6.485], [4.987, 6.878, 5.473], [2.139, 1.494, 8.583], [0.45, 5.055, 11.887], [1.559, 10.446, 6.512], [5.597, 3.5, 15.764], [0.732, 6.16, 6.244], [6.57, 6.749, 5.963], [4.873, 7.855, 9.361], [3.713, 6.039, 6.136], [9.44, 8.628, 7.799], [3.912, 6.239, 7.74], [5.464, 2.673, 10.32], [4.384, 9.411, 9.313], [4.575, 4.56, 12.923], [8.556, 4.02, 8.561], [9.779, 0.637, 7.748], [6.906, 0.751, 11.55], [7.642, 5.294, 15.575], [2.232, 6.563, 5.743], [1.9, 1.44, 11.251], [5.606, 5.282, 9.606], [3.201, 7.35, 15.433], [8.322, 3.407, 10.052], [4.644, 7.637, 16.131], [7.074, 5.351, 5.313], [8.817, 5.601, 8.884], [0.243, 6.541, 12.482], [9.993, 3.36, 6.075], [0.526, 5.124, 10.258], [3.213, 9.964, 10.333], [3.708, 4.437, 5.788], [0.611, 10.101, 9.674], [3.584, 1.677, 6.396], [3.458, 4.384, 10.487], [7.146, 3.866, 5.982], [4.767, 1.802, 12.719], [7.91, 7.432, 13.696], [8.492, 9.922, 9.922], [10.125, 9.78, 14.683], [5.812, 2.971, 5.751], [7.104, 3.194, 12.345], [1.001, 6.357, 23.294], [8.005, 6.357, 23.286], [4.504, 10.238, 21.816], [6.254, 2.403, 22.916], [8.004, -0.26, 21.818], [6.254, 3.873, 21.524], [9.756, 6.402, 21.331], [9.753, 2.402, 22.923], [2.307, 0.275, 17.446], [6.236, 9.549, 19.008], [0.888, 10.239, 19.632], [0.813, 9.314, 17.798], [6.255, 6.401, 21.331], [9.754, 3.873, 21.532], [4.173, 3.106, 14.352], [0.777, 6.489, 15.127], [4.477, 5.096, 19.528], [4.356, 4.225, 17.454], [8.004, 4.988, 21.813], [8.0, 3.55, 23.344], [9.875, 7.898, 17.906], [1.004, 4.99, 21.819], [9.736, 1.172, 19.322], [6.633, 0.381, 17.476], [8.032, 5.509, 19.719], [0.595, 3.732, 18.122], [1.874, 1.127, 15.629], [3.986, 1.35, 15.616], [2.48, 5.215, 17.754], [2.75, 1.154, 21.334], [2.753, 9.126, 21.532], [8.286, 0.845, 16.22], [7.995, -0.127, 19.729], [4.859, 6.425, 17.206], [1.002, -0.26, 21.819], [6.256, 1.15, 21.333], [6.232, 6.251, 19.101], [2.75, 6.404, 21.335], [6.43, 4.477, 17.829], [4.504, 4.989, 21.815], [5.64, 7.707, 14.816], [4.506, 6.355, 23.289], [3.301, 4.414, 15.561], [9.753, 9.125, 21.527], [4.505, 3.548, 23.342], [4.479, -0.054, 19.664], [6.255, 9.122, 21.527], [2.86, 1.136, 19.181], [9.713, 0.277, 17.514], [9.905, 5.301, 17.514], [1.003, 1.108, 23.294], [1.15, 2.256, 19.373], [9.731, 6.374, 19.181], [2.754, 2.402, 22.919], [6.698, 0.061, 14.912], [8.002, 8.799, 23.344], [1.001, 8.8, 23.344], [1.152, 2.673, 16.534], [9.35, 2.894, 18.599], [3.106, 6.662, 19.298], [2.752, 7.652, 22.92], [4.504, 8.797, 23.343], [1.004, 3.55, 23.346], [2.737, 9.925, 13.576], [8.004, 1.107, 23.293], [4.763, 7.725, 19.528], [4.503, 1.106, 23.288], [2.754, 3.875, 21.53], [9.753, 1.153, 21.337], [6.254, 7.651, 22.916], [9.753, 7.651, 22.917], [2.2, 5.845, 16.002], [6.844, 8.594, 11.49], [8.829, 9.114, 15.502], [7.138, 7.861, 18.426], [2.937, 0.948, 12.653], [3.829, 2.581, 18.315], [5.261, 0.213, 16.179], [2.064, 7.916, 18.28], [9.125, 7.889, 11.803], [4.84, 9.06, 16.902], [6.032, 6.615, 12.637], [7.14, 8.816, 14.576], [9.836, 0.863, 14.79], [2.392, 2.22, 13.961], [7.984, 2.726, 16.248], [9.262, 6.703, 15.851], [0.938, 9.581, 15.655], [1.949, 7.873, 13.515], [10.379, 9.094, 13.268], [0.88, 5.284, 19.704]]}, "run_times": ["melt and quench of 2 cells with the learned potential PET-MAD, 64 runs (164 atoms): 2,057 to 6,006 s each on 4 vCPUs (AMD EPYC, Intel Xeon).", "r²SCAN relaxation in VASP, 128 runs (164 atoms): 803 to 10,857 s each on 16 vCPUs (AMD EPYC, Intel Xeon).", "HSE06 single point in VASP, 4 runs (164 atoms): 1,574 to 2,315 s each on 16 vCPUs (AMD EPYC, Intel Xeon)."]}